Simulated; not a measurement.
{"step": "SiC(CH3)(NCH3)2* → Me-amd* + Si*", "abbreviations": {"Me-amd": "N,N'-dimethylacetamidinate, C4H9N2"}, "face": "Co(0001)", "about": "Part of a network of reactions for the thermal atomic layer deposition of Co on itself. The slab was cut from the crystal at rev-vdW-DF2's lattice (a = 2.478, c = 4.003 Å), and is 6.0 Å thick, with its lowest 50% of atoms held. It's a magnet in rev-vdW-DF2, with up to 1.7 μB on an atom, and the learned potentials that proposed its structures take no spin. In rev-vdW-DF2's tests of this slab with Cl, CO and an adatom, a finer k-mesh than the energies' moved an energy of adsorption by up to 0.02 eV (1.2%), a wider cell (where the site was the same) by 0.01 eV (0.7%), and more held layers by 0.02 eV (0.9%), where the percentages are of those energies' mean size. r²SCAN+rVV10 makes the clean slab a stronger magnet than rev-vdW-DF2 does (1.80 μB an atom against 1.67), and can stand apart on it: counted from CH₄ and H₂, it puts a C atom 0.67 eV higher, against at most 0.13 on the pure metals without spin.", "method": "Plane-wave PAW DFT in our DFT code. rev-vdW-DF2 made the structures and vibrations, from starts that learned potentials proposed, and r²SCAN+rVV10, optB88-vdW and RPBE are single points on those structures. optB88-vdW is close kin to rev-vdW-DF2, so their agreement shows little, and RPBE has no dispersion, so it binds large fragments too weakly. A star marks what is adsorbed. Each fragment is alone in its cell on a clean face, where a film that grows is crowded and rough. Energies are electronic, with no zero-point energy unless they say so. The slab is Co64, with its lowest 32 atoms held, in a cell of 0.85 nm² by 22.5 Å, with a dipole correction. Its k-mesh is 2×2 shifted for structures and 3×3 shifted for energies, which are extrapolated from a Gaussian smearing of 0.2 eV. Each energy had a search for lower electronic states. rev-vdW-DF2's also tested for a magnet, and the other methods have spin only where it found one. Wavenumbers are with the slab held still, so by the reduced mass the stretch of a bond to one of its atoms is too low, by up to about half where that atom is much the lighter. Reactants and products are each at their lowest found, and apart, from runs that aren't among those timed here. Atoms count as bonded within 1.22 times the sum of their covalent radii plus 0.1 Å, and hollows of different stacking aren't told apart.", "search": "The learned potential PET-MAD began 18 scans and 40 guesses with the bonds half made, and refined the lowest, which it also tried at 24 other places. DFT tried 1 of the lowest paths, and a lower one may exist. Moves between sites and conformers are taken to be faster than the step. One calculator jumped between all these structures, which is the likely cause of any warning on its trajectory's energy.", "known_errors": ["Against 15 barriers of small molecules on Ru, Rh, Ir and NiAl, derived from measurements (three are those of functionals that match molecular beams, one of them RPBE), the mean absolute error was 0.41 eV (46% of the mean size) in rev-vdW-DF2, 0.50 (55%) in r²SCAN+rVV10, 0.35 (39%) in optB88-vdW and 0.16 (18%) in RPBE. On average rev-vdW-DF2 put the 7 from the gas 0.56 eV (77%) too low, the 5 splittings on the surface 0.29 eV (31%) too low and the 3 recombinations 0.28 eV (22%) too high. In rev-vdW-DF2, 29 differences between them of over 0.2 eV (0.87 on average) were 58% off, and 86% had the right sign. So rev-vdW-DF2 missed our pass mark (0.2 eV and 25%, with differences under 50% off and 85% right in sign). RPBE met it. Trends between faces are barely tested. No measured case had a halogen, a precursor or a large ligand, or was on Mo or a silicide.", "A random 162 steps were searched again on PET-MAD alone, about three times as hard and from another seed. In rev-vdW-DF2 its top was over 0.1 eV lower (about 14% of a typical barrier) in 24, and that much higher in 11. Only 10 of the lower ones were converged saddles that lead to the products, and those were at most 0.5 eV lower.", "As a test of the program alone, VASP made r²SCAN+rVV10 single points on the same structures for 1099 steps of smaller fragments without spin. Its barriers differed from our DFT code's by a mean 0.004 eV (0.6% of their mean size), and by at most 0.03."], "outcome": "In DFT a rough band between a minimum of the reactants and one of the products showed no saddle above both, so the top is the highest minimum on it.", "top_above_the_reactants_eV": {"rev-vdW-DF2": 0.0, "r²SCAN+rVV10": 0.0, "optB88-vdW": 0.0, "RPBE": -0.01, "range": "0.01 eV, of values near zero (0.00 eV without RPBE)"}, "reaction_energy_eV": {"rev-vdW-DF2": -0.9, "r²SCAN+rVV10": -0.81, "optB88-vdW": -0.99, "RPBE": -1.13, "range": "0.32 eV, 33% of their mean size (0.18 eV without RPBE)", "signs": "agree"}, "rates": {"about": "By transition-state theory, at kT/h over the highest in free energy of the top and the two sides, with no tunnelling, diffusion or count of equivalent paths. Where two fragments meet, a constant is per site, and is to be multiplied by both coverages. The adsorbate's atoms vibrate harmonically on a rigid slab, with imaginary modes and those under 50 cm⁻¹ raised to that, which understates the entropy of what is loosely bound.", "°C": [200, 300, 400], "forward": {"rev-vdW-DF2_zero_point_change_to_the_top_eV": 0.0, "rev-vdW-DF2_prefactor_over_the_top_at_300_°C_per_s": "1.2e+13", "log10_rate_constant_per_s": {"rev-vdW-DF2": [13.0, 13.1, 13.1], "r²SCAN+rVV10": [13.0, 13.1, 13.1], "optB88-vdW": [13.0, 13.1, 13.1], "RPBE": [13.0, 13.1, 13.1], "range": [0.0, 0.0, 0.0], "range_without_RPBE": [0.0, 0.0, 0.0]}}, "backward": {"rev-vdW-DF2_zero_point_change_to_the_top_eV": -0.03, "rev-vdW-DF2_prefactor_over_the_top_at_300_°C_per_s": "1.0e+12", "log10_rate_constant_per_s": {"rev-vdW-DF2": [2.7, 4.3, 5.5], "r²SCAN+rVV10": [3.6, 5.1, 6.2], "optB88-vdW": [1.8, 3.6, 4.9], "RPBE": [0.2, 2.3, 3.8], "range": [3.4, 2.8, 2.4], "range_without_RPBE": [1.8, 1.5, 1.3]}}}, "in_rev-vdW-DF2": {"apart": {"SiC(CH3)(NCH3)2*": "N to 2 Co (×2); Si to 3 Co", "Me-amd*": "N to 2 Co; N to 1 Co", "Si*": "Si to 3 Co"}, "along_the_path": {"before": {"eV_against_the_top_on_the_structures_mesh": 0.0, "parting_C6–Si11_Å": 2.1, "bonded": "N to 2 Co (×2); Si to 3 Co"}, "top": {"eV_against_the_top_on_the_structures_mesh": 0.0, "parting_C6–Si11_Å": 2.1, "bonded": "N to 2 Co (×2); Si to 3 Co"}, "after": {"eV_against_the_top_on_the_structures_mesh": -0.86, "parting_C6–Si11_Å": 3.83, "bonded": "N to 2 Co; Si to 3 Co; N to 1 Co"}}, "at_the_top": {"bonds_to_the_slab_Å": {"N5–Co(s)": [1.98, 2.13], "Si11–Co(s)": [2.2, 2.34, 2.5], "N12–Co(s)": [1.97, 2.13]}, "own_bonds_Å": {"C1–N5": 1.47, "N5–C6": 1.43, "C6–C7": 1.51, "C6–Si11": 2.1, "C6–N12": 1.44, "N12–C13": 1.47}, "bader_charge_e": -0.41, "bader_charges_e": {"C1": 0.3, "N5": -1.0, "C6": 0.32, "C7": 0.03, "Si11": 0.56, "N12": -1.01, "C13": 0.31}, "work_function_eV": {"clean": 5.21, "with_it": 3.77}, "d_band_centre_of_the_bonded_atoms_when_clean_eV": -1.39, "moment_of_the_cell_μB": {"clean": 106.89, "with_it": 105.22}, "largest_move_of_a_slab_atom_Å": 0.19, "wavenumbers_cm-1": "87 104 121 136 151 199 213 224 249 272 277 300 329 362 391 452 462 498 567 709 880 992 995 1055 1062 1064 1083 1114 1179 1210 1348 1356 1368 1393 1394 1428 1434 1450 1469 2783 2802 2891 2903 2915 2960 2966 3036 3063", "structure_Å": "C1 0.00 0.00 2.56; H2 0.30 -0.74 3.32; H3 -0.24 0.96 3.05; H4 0.90 0.16 1.94; N5 -1.12 -0.50 1.75; C6 -2.35 -0.50 2.50; C7 -2.25 -0.88 3.96; H8 -3.20 -0.72 4.48; H9 -1.98 -1.95 4.05; H10 -1.50 -0.28 4.48; Si11 -2.95 1.40 1.85; N12 -3.46 -1.00 1.74; C13 -4.58 -1.46 2.58; H14 -4.96 -0.65 3.23; H15 -4.29 -2.33 3.20; H16 -5.44 -1.78 1.96; Co(s) -0.48 -1.76 0.15; Co(s) -1.55 0.40 0.03; Co(s) -4.13 0.28 0.18; Co(s) -2.88 2.58 0.00; Co(s) -2.97 -1.85 0.02"}}, "run_times": ["a search for a fragment's poses with the learned potential PET-MAD (80 atoms): 994 s on 16 vCPUs (AMD EPYC).", "a search for a step's saddles with the learned potential PET-MAD (80 atoms): 2,170 s on 16 vCPUs (Intel Xeon).", "rev-vdW-DF2 search for a saddle and its ends in our DFT code, with the learned potential PET-MAD choosing the steps (80 atoms): 2,760 s on 16 vCPUs (AMD EPYC).", "rev-vdW-DF2 relaxation of a slab in our DFT code (64 atoms): 82 s on 16 vCPUs (Intel Xeon).", "rev-vdW-DF2 single point on a slab in our DFT code, with a search for lower electronic states, 3 runs (64 to 80 atoms): 138 to 294 s each on 16 vCPUs (AMD EPYC, Intel Xeon).", "r²SCAN+rVV10 single point on a slab in our DFT code, with a search for lower electronic states, 2 runs (64 to 80 atoms): 241 to 556 s each on 16 vCPUs (AMD EPYC, Intel Xeon).", "optB88-vdW single point on a slab in our DFT code, with a search for lower electronic states, 2 runs (64 to 80 atoms): 204 to 277 s each on 16 vCPUs (AMD EPYC, Intel Xeon).", "RPBE single point on a slab in our DFT code, with a search for lower electronic states, 2 runs (64 to 80 atoms): 124 to 231 s each on 16 vCPUs (AMD EPYC, Intel Xeon).", "rev-vdW-DF2 force constants of an adsorbate by finite differences in our DFT code, 3 runs (80 atoms): 531 to 838 s each on 16 vCPUs (AMD EPYC, Intel Xeon)."]}